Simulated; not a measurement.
{"formula": "MnS2O6F2", "space_group": "P-3", "property": "magnetocrystalline anisotropy and orbital moments", "method": {"name": "r²SCAN with spin–orbit coupling, in the projected form, by second variation", "program": "dft", "known_error": "On insulators with first-row d³ or high-spin d⁵ ions in our tests, it missed the measured anisotropy by up to 0.35 meV per magnetic atom. On eight of those in the DFT code, second variation missed by up to 0.13 meV, which was half of that crystal's measured value, and gave the wrong sign for one with a tiny anisotropy. r²SCAN has no unique form for spins that can tilt. On 60 random magnets with small cells, in the DFT code but with older PAW data and coarser k-meshes, the spin–orbit part in its multicollinear form, which we trust less, differed from the projected form's by a median of 21%, and had the other sign for 6. In the projected form, second variation came within 10% of self-consistent runs for 56 of the 58 of those that had both."}, "notes": ["These values belong to the calculated collinear order, which may well not be the real one, and another order would have others.", "Spin–orbit coupling is added to the collinear state by second variation. In r²SCAN the spin moments within atomic spheres are Mn ±4.28 μB. This calculation leaves out the U, so its moments and gap differ from the ground state's. Without spin–orbit coupling, and on a rough k-mesh, the gap is about 4.3 eV.", "The anisotropy is for 0 K, and includes the dipolar energy.", "The remaining notes are on the crystal's structure and ground state.", "In our tests on oxides of divalent Mn or Ni, the gap in r²SCAN with a U was mostly too narrow, by up to 1.8 eV.", "r²SCAN+U+rVV10 can choose the wrong magnetic order, or give one to a crystal that really has none."], "values": {"anisotropy_constant_MJ_per_m3": 0.027, "anisotropy_energy_meV_per_magnetic_atom": 0.026, "easy_axis": "[1 0.01 −0.02]", "hard_axis": "[0.50 1 0.03]", "direction_is_clear_of_the_known_error": false}, "structure": {"cell": {"a": 5.104, "c": 6.683}, "sites": [["Mn", "1a", 0, 0, 0], ["S", "2d", "1/3", "2/3", 0.2391], ["O", "6g", 0.0769, 0.3755, 0.188], ["F", "2d", "1/3", "2/3", 0.4723]], "relaxed_in": "r²SCAN+U+rVV10 (U = 1.7 eV on Mn)", "starting_structure": "a guess, made by putting other elements into another crystal's structure, and relaxing or resizing it with learned potentials"}, "ground_state": {"method": "r²SCAN+U+rVV10", "program": "dft", "energy_above_hull_meV_per_atom": 0, "magnetic_order": "antiferromagnetic"}, "notes_on_the_results": {"notes": ["In the calculated order, spins are opposed in 2/3 of the Mn–Mn pairs at 5.10 Å and in all at 6.68 Å. The real crystal's pattern can be another.", "The easiest direction comes out as [1 0.01 −0.02]. Spins along [0 −0.06 1] cost 0.0257 meV per magnetic atom more, and along [0.50 1 0.03], the hardest, 0.0451. The barrier between the first two is K = 0.0273 MJ/m³. K is less than semilocal functionals usually miss by in an insulator, so which direction is easier isn't settled. The order has less symmetry than the crystal, and this is for the domain whose spins are reversed by the shortest step along [110] and kept by that along a.", "In meV per magnetic atom, the energy along [0 −0.06 1] less that along [1 0.01 −0.02] is made of +0.0099 from spin–orbit coupling in second variation and +0.0158 from the dipolar fields between the atoms (without a sample's shape). Half the change in each element's spin–orbit energy is Mn +0.0042, S +0.0042, O +0.0016, F −0.0001. That splits what two elements cause together equally between them, and would add up to the first part if second order were exact.", "Orbital moments projected on orthogonalised (Löwdin) atomic orbitals are all under 0.002 μB.", "The dipolar part is summed over the spin density of the run without spin–orbit coupling. It leaves out each atom's field on itself, taking an atom to be all the points that lie nearest to it. With touching spheres as the atoms, it would be +0.0164 meV per magnetic atom, in place of +0.0158.", "In its projected form, r²SCAN sees the spin density only along the direction that is being tested, so a tilt of the spins away from that direction has no exchange field.", "The finest k-mesh has 360 points, with a smearing of 0.05 eV. The directions are compared by their free energies at that smearing. The PAW data and the cutoff, of 627 eV, are the defaults of the DFT code."]}, "run_times": {"this_property": ["r²SCAN single point (22 atoms, 45 k-points, spin-polarised): 38 s on 4 vCPUs (Intel Xeon).", "NumPy and SciPy, dipolar sum over the spin density: 20 s on 4 vCPUs (Intel Xeon).", "r²SCAN single point with force-theorem magnetic anisotropy, continued from the converged state (22 atoms, 45 k-points, 360-point k-mesh for the non-self-consistent bands, spin-polarised): 7.3 min on 4 vCPUs (Intel Xeon).", "Together these used 33 vCPU-minutes."]}}